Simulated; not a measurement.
{"formula": "V2FeNi", "space_group": "P4/mmm", "property": "orbital make-up of the electronic states", "method": {"name": "r²SCAN, with Löwdin's projections of the states", "program": "our DFT code", "known_error": "In our tests on 61 crystals, our DFT code and VASP agreed within 0.05 eV on a centre and 1 point on a share nine times in ten, but another choice of orbitals often changes a share by 10 to 60% of itself, and typically moves a centre by 0.1 eV, or by 0.3 for an early metal's d and 0.7 for a metal's p."}, "notes": ["Our DFT code projects the states on free atoms' orbitals, made orthogonal by Löwdin's method, and our own script averages over energy, so counts and shares are approximate.", "A shell's centre is the mean energy of the middle 80% of its filled states, over all its element's atoms, and its marks are the means around their 10% and 90% points. Its count includes its share of the bonds, so a formally empty shell has one too.", "Energies are from the Fermi level, and states are counted down to −12 eV, or −17 for V 3d. A shell may have gaps between its marks, so its centre is a mean and needn't be a level. Weight in a distant band can pull a mark far out, and the centre too.", "Densities of states are of both spins, and are converged to about 5%, except beside narrow peaks and in dips. Those at the Fermi level are averaged over about 0.1 eV, so beside a steep edge they take in its tail.", "The rest of the states lies in shells that aren't named, such as most elements' outer s, or in no orbital, as between the atoms. Most metals' empty p shells aren't projected on, so their neighbours' counts and shares take in part of that weight.", "The remaining notes are on the crystal's structure and ground state.", "r²SCAN puts the magnetic metals Cr, Fe and Co too low in energy beside many of their compounds, so one that has been made can seem unstable, most of all where that element is among its competing phases.", "r²SCAN can give a metal moments that are too large, or that the real one lacks, and can choose the wrong order."], "caution": "The crystal's structure or ground state is in some doubt; see the notes after the results.", "structure": {"cell": {"a": 4.065, "c": 3.017}, "sites": [["V", "2e", 0, 0.5, 0.5], ["Fe", "1a", 0, 0, 0], ["Ni", "1c", 0.5, 0.5, 0]], "relaxed_in": "r²SCAN", "starting_structure": "a calculated one from the Alexandria database"}, "values": {"filled_shells": {"V 3d": {"electrons_per_atom": 3.9, "centre_eV": -2.23, "lower_mark_eV": -4.3, "upper_mark_eV": -0.4}, "Fe 3d": {"electrons_per_atom": 6.8, "centre_eV": -2.93, "lower_mark_eV": -4.3, "upper_mark_eV": -1.1}, "Ni 3d": {"electrons_per_atom": 8.7, "centre_eV": -2.64, "lower_mark_eV": -4.0, "upper_mark_eV": -1.1}}, "states_at_the_fermi_level_per_eV_per_atom": 1.01, "mean_states_per_eV_per_atom_in_ranges_from_the_fermi_level": {"−1.5 to 0 eV": 0.9, "−0.3 to 0 eV": 1.0, "0 to 0.3 eV": 1.0, "0 to 1.5 eV": 1.3}, "shares_at_the_fermi_level_percent": {"V 3d": 63, "Ni 3d": 14, "Fe 3d": 12, "the rest": 11}, "states_at_the_fermi_level_per_eV_per_atom_of_its_element": {"V 3d": 1.26, "Fe 3d": 0.5, "Ni 3d": 0.56}}, "ground_state": {"method": "r²SCAN", "program": "our DFT code", "energy_above_hull_meV_per_atom": 119, "magnetic_order": "ferrimagnetic"}, "notes_on_the_results": {"notes": ["Within 1.5 eV of the Fermi level the density of states, per eV and atom and averaged over about 0.1 eV, is highest (1.98) at the upper end of that range. Within 1.5 eV of the Fermi level it is lowest (0.73) at −0.55 eV.", "The remaining notes are on the crystal's structure and ground state.", "The crystal's relaxation moved far from the starting structure."]}, "run_times": {"this_property": ["Our DFT code, r²SCAN single point with density of states (4 atoms, 972 k-points, 5,632-point k-mesh for the density of states, spin-polarised): 91 s on 4 vCPUs (Intel Xeon)."]}}